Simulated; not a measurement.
{"formula": "Ba2Pt7Ga12", "space_group": "P-6", "property": "plasma frequency and Fermi velocity", "method": {"name": "r²SCAN", "program": "The DFT code and BoltzTraP2 26.3.1", "known_error": "In our tests on 28 metals, its plasma frequencies missed the measured ones by 13% in the median and were mostly too high, most of all in the magnets Fe and FeSn, at 1.7 and 2.6 times the measured."}, "notes": ["BoltzTraP2 interpolated the bands from 464 irreducible k-points. The sums over the Fermi surface are at 300 K, without spin–orbit coupling. The plasma frequency is Drude's, unscreened. All electrons are taken to have one mean free path λ, which isn't calculated. Correlations that make electrons heavier are left out."], "structure": {"cell": {"a": 10.197, "c": 4.213}, "sites": [["Ba", "1a", 0, 0, 0], ["Ba", "1d", "1/3", "2/3", 0.5], ["Pt", "1e", "2/3", "1/3", 0], ["Pt", "3j", 0.023, 0.4416, 0], ["Pt", "3k", 0.2558, 0.2471, 0.5], ["Ga", "3j", 0.1381, 0.7445, 0], ["Ga", "3j", 0.3771, 0.2023, 0], ["Ga", "3k", 0.0201, 0.2785, 0.5], ["Ga", "3k", 0.5419, 0.4195, 0.5]], "relaxed_in": "r²SCAN", "starting_structure": "a calculated one from the Alexandria database"}, "values": {"plasma_frequency_eV": 3.56, "rms_fermi_velocity_1e5_m_per_s": 5.29, "resistivity_times_mean_free_path_1e-16_ohm_m2": 22.0, "lowest_plasma_frequency_eV": 2.17, "highest_plasma_frequency_eV": 5.35, "resistivity_times_mean_free_path_along_best_axis_1e-16_ohm_m2": 10.7, "resistivity_times_mean_free_path_along_worst_axis_1e-16_ohm_m2": 46.5}, "ground_state": {"method": "r²SCAN", "program": "dft", "energy_above_hull_meV_per_atom": 27, "magnetic_order": "none"}, "notes_on_the_results": {"notes": ["The plasma frequency is 2.17 eV in the ab plane and 5.35 along c, with a root mean square of 3.56. On their own k-mesh, these sums have 0.31 states per eV and atom at the Fermi level.", "The resistivity times λ is 46.5 × 10⁻¹⁶ Ω m² in the ab plane and 10.7 along c, with a harmonic mean of 22.0."]}, "run_times": {"this_property": ["r²SCAN single point with band energies, 7 runs (21 atoms, 160 k-points): from 41 s (bands at 30 k-points) to 4.2 min (bands at 320 k-points) on 16 vCPUs, summing to 12 min.", "BoltzTraP2, band interpolation and Boltzmann transport, 4 runs (21 atoms): from 3 s (11 bands, 30 irreducible k-points) to 4 s (11 bands, 464 irreducible k-points) on 4 vCPUs (AMD EPYC), summing to 14 s.", "Together these used 3.2 vCPU-hours."]}}